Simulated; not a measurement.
{"formula": "Na2PtI6", "space_group": "R-3", "property": "relaxed structure and formation energy", "method": {"name": "r²SCAN+rVV10", "program": "our DFT code", "known_error": "On layered crystals in our tests, it missed measured formation enthalpies by 0.08 eV per atom and volumes by 1.9% on average. Its competing phases and elements may have used any of our builds. Put on one zero, their energies agreed within 0.13 meV per atom in nine of ten, but about one magnetic run in fifty ended in another state."}, "notes": ["The values with spin–orbit coupling rest on a further run, with no atom moved. All the others leave it out. In our tests on six compounds, our DFT code and VASP differed by 0.01 eV per atom on average in the coupling's effect on the formation energy.", "The hull is built from a list of measured and predicted phases of these elements, in the same method. Most of those were relaxed by a learned potential and then loosely by DFT, which in a few left the potential's cell as it was.", "In our tests the cohesive energies of 22 transition metals missed by 0.4 eV per atom on average, and a compound carries its elements' errors in proportion.", "The formation energy is relative to bcc Na, fcc Pt and solid I₂.", "In our tests on compounds of Rh, Ir, Pd, Pt or Au with oxygen or a halogen, the gap in r²SCAN+rVV10 was typically 30 to 50% narrower than HSE06's, which may itself be too wide.", "With spin–orbit coupling a gap in r²SCAN+rVV10 is usually too narrow, so it needn't be nearer the real one than the gap without."], "values": {"formation_energy_eV_per_atom": -0.74, "energy_above_hull_meV_per_atom": 7, "cohesive_energy_eV_per_atom": 2.64, "band_gap_eV": 1.22, "gap_is_direct": false, "least_direct_gap_eV": 1.5, "density_g_per_cm3": 5.31, "volume_Å3_per_atom": 34.8, "magnetic_order": "none", "formation_energy_with_spin_orbit_eV_per_atom": -0.724, "band_gap_with_spin_orbit_eV": 0.98, "least_direct_gap_with_spin_orbit_eV": 1.32, "dimensions_of_bonding": 2, "is_polar": false, "nearest_neighbours_Å": {"Pt–I": 2.7, "Na–I": 3.16}, "neighbours": {"Na": "6 I (3 at 3.16 and 3 at 3.19 Å) [NaI₆ octahedron, angles 75 to 107°]", "Pt": "6 I at 2.70 Å [PtI₆ octahedron]", "I": "1 Pt at 2.70 Å and 2 Na at 3.16 and 3.19 Å"}, "lowest_mixture_of_other_formulas": [{"formula": "PtI4", "space_group": "Pbca", "share_of_atoms": 0.556, "formation_energy_eV_per_atom": -0.167, "structure_is_from": "the Materials Project"}, {"formula": "NaI", "space_group": "Fm-3m", "share_of_atoms": 0.444, "formation_energy_eV_per_atom": -1.472, "structure_is_from": "the Materials Project"}], "energy_above_that_mixture_meV_per_atom": 7}, "structure": {"cell": {"a": 7.556, "c": 19.004}, "sites": [["Na", "6c", 0, 0, 0.3127], ["Pt", "3a", 0, 0, 0], ["I", "18f", 0.0396, 0.3068, 0.0835]], "relaxed_in": "r²SCAN+rVV10", "before_relaxation": {"source": "a calculated one, made by putting other elements into a structure from the Materials Project or the Crystallography Open Database and relaxing it with the learned potential PET-OMat", "space_group": "R-3", "cell": {"a": 7.73, "c": 21.862}, "sites": [["Na", "6c", 0, 0, 0.3299], ["Pt", "3a", 0, 0, 0], ["I", "18f", 0.0071, 0.2863, 0.0737]]}}, "notes_on_the_results": {"notes": ["DFT reaches this structure both by itself and after a learned potential has taken the relaxation's first steps. No distortion of lower symmetry was looked for, except any that an order of spins or orbitals brings, so the crystal may be unstable against one.", "Through its 6 I, Na shares edges with 3 Na and 3 Pt. Through its 6 I, Pt shares edges with 6 Na.", "The strongest bonds, judged by their lengths, form layers, and the shortest contact between those is I–I at 4.03 Å.", "Another structure of this formula, one built by analogy with a form of K₂PtI₆, in space group P4/mnc, lies 48 meV per atom above the crystal.", "The relaxed crystal is itself among the listed phases, one built by analogy with a form of Na₂UI₆.", "No moments survive from a start with parallel spins.", "The band gap is indirect, from Γ to the zone-boundary point k = (0, 0.5, 1). The least direct gap lies at a point near k = (0.4, −0.34, 0.91). Here k is in the reciprocal axes of the conventional cell."]}, "run_times": {"relaxation_and_ground_state": ["Our DFT code, r²SCAN+rVV10 single point, 3 runs (9 atoms): from 14 s (25 k-points) to 27 s (3×3×3 k-mesh, spin-polarised) on 4 vCPUs (Intel Xeon), summing to 66 s.", "Our DFT code, r²SCAN+rVV10 relaxation, 3 runs (9 atoms): from 17 s (16 k-points, 6 steps) to 20 s (3×3×3 k-mesh, 7 steps) on 4 vCPUs (Intel Xeon), summing to 56 s.", "Our DFT code, r²SCAN+rVV10 relaxation (9 atoms, 5×5×5 k-mesh, 2 steps): 7 s on 16 vCPUs (Intel Xeon).", "Our DFT code, r²SCAN+rVV10 single point with band energies, 2 runs (9 atoms, 3×3×3 k-mesh): 11 s (bands at 24 k-points) and 13 s (bands at 41 k-points) on 4 vCPUs (Intel Xeon).", "Our DFT code, r²SCAN+rVV10+SOC single point with band energies, 2 runs (9 atoms, 25 k-points): 9 s (bands at 10 k-points) and 10 s (with a search for the band edges over many further k-points) on 16 vCPUs (Intel Xeon).", "Together these used 17 vCPU-minutes."]}}